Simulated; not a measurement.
{"formula": "Ag2NiF8", "space_group": "P2_1/c", "property": "Bader charges", "method": {"name": "r²SCAN+U (U = 2.4 eV on Ni), with Bader's analysis of the density", "program": "our DFT code", "known_error": "In our tests on over 100 crystals, our DFT code's and VASP's mean charges of an element differed by 0.01 e in the median, and by about 0.3 e at most, in perchlorates, where our DFT code's match a calculation with all the electrons."}, "notes": ["A Bader charge is not an oxidation state: in a salt it's usually smaller, and in an alloy it also counts how the atoms share the space.", "Our own script averages the atoms' charges, and gives any maximum of the density on a bond between two like atoms of a non-metal or metalloid to those atoms.", "The remaining notes are on the crystal's structure and ground state.", "In our tests on five chlorides and bromides, the gap in r²SCAN with a U was up to 1.5 eV too narrow. We have tested no fluoride, whose gap may be several eV too narrow.", "r²SCAN+U can choose the wrong magnetic order, or give one to a crystal that really has none."], "values": {"mean_charges_e": {"Ag": 1.55, "Ni": 1.57, "F": -0.58}, "mean_basin_volumes_Å3": {"Ag": 14.1, "Ni": 8.6, "F": 13.5}}, "structure": {"cell": {"a": 5.448, "b": 5.162, "c": 10.871, "beta": 108.79}, "sites": [["Ag", "4e", 0.3591, 0.2249, 0.3259], ["Ni", "2a", 0, 0, 0], ["F", "4e", 0.0551, 0.1387, 0.1788], ["F", "4e", 0.1555, 0.1986, 0.4436], ["F", "4e", 0.3332, 0.6902, 0.5295], ["F", "4e", 0.4396, 0.7341, 0.2886]], "relaxed_in": "r²SCAN+U (U = 2.4 eV on Ni)", "starting_structure": "a guess, made by putting other elements into another crystal's structure, and relaxing or resizing it with learned potentials"}, "ground_state": {"method": "r²SCAN+U", "program": "our DFT code", "energy_above_hull_meV_per_atom": 0, "magnetic_order": "antiferromagnetic"}, "run_times": {"this_property": ["Our DFT code, r²SCAN+U single point with Bader charges (22 atoms, 140 k-points, spin-polarised): 64 s on 16 vCPUs (AMD EPYC)."]}}